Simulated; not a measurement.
{"subject": "Diffusion of one Cl adatom on Ta(100)", "series": ["Adatoms on Ta(100), in which the adatom changes", "Cl adatoms on metals' bcc (100) faces, in which the substrate's metal changes"], "substrate": "The cell has Ta₉₆ and one adatom, in 13.18 × 13.18 Å at 90°, and is 23.7 Å high. It was cut from the bcc crystal (a = 3.294 Å in r²SCAN+rVV10), and its lowest 32 atoms are held. The clean slab was relaxed in each semilocal method, also from one random shake, which found nothing lower by over 0.02 eV. No other reconstruction was tried, whatever the real face does.", "method": {"r²SCAN+rVV10": "Plane-wave PAW in the DFT code, with a cutoff of 450 eV (the middle of a smooth one), 3 × 3 k-points centred on Γ, Gaussian smearing of 0.15 eV extrapolated to zero, and a dipole correction. Sites and saddles were run without spin, unless a test of each found a lower magnetic state. Each site and saddle is converged to 0.03 eV/Å on DFT's own forces, and each saddle's DFT curvature along its path is negative or nearly zero, unless a doubt says otherwise. Forces had an SCF tolerance of 1e-6 eV an atom, which is looser than the default. Each energy had the default, and the program's search for lower electronic states.", "PBEsol": "Converged in the same way at its own lattice constant (-0.4%), with a cutoff of 420 eV. Its points began at r²SCAN+rVV10's, and it had no search of its own for other sites or paths.", "RPBE": "Converged in the same way at its own lattice constant (+1.4%), with a cutoff of 420 eV. Its points began at r²SCAN+rVV10's, and it had no search of its own for other sites or paths.", "search": "The learned potential PET-MAD-S v1.6.0, corrected to this case's 13 r²SCAN+rVV10 points, proposed the structures. From 5 unlike places it found 3 sites and traced 4 paths between sites. Exchange with the surface's atoms isn't covered. Every energy here is DFT's, but which sites a saddle joins, and the stability of each point in other directions, rest on that corrected potential.", "left_out": "The energies have no zero-point or thermal part, and no spin–orbit coupling. The cell is neutral, and the surface has no defects but those named."}, "known_errors": ["Against 87 measured barriers on flat faces, mostly of metals, r²SCAN+rVV10's median error is 26% (0.08 eV), more often too high than too low, which misses our mark of 20%. Between cases that share an adatom or a substrate and differ by over 0.1 eV, it has the right order in 169 of 186 pairs, with a mean error of 47% of the mean difference. The measurements have errors too, and those of different laboratories sometimes differ severalfold. On the 67 that all three have, the median errors are 25% in r²SCAN+rVV10, 26% in PBEsol and 19% in RPBE.", "Against 26 measured adsorption energies of metal atoms, nearly all on metals, r²SCAN+rVV10's median error is 26% (0.53 eV; always guessing the measured median gives 15%), and it binds too strongly in 21. That misses our mark of 10%.", "A harder search from other starts, begun on another potential, was made for 24 random cases of this sort. It changed none of 31 barriers by over 0.03 eV, and 2 more had a value in only one of the searches. Rearranged structures are only met by chance, and it met one over 0.1 eV below the usual search's lowest in 1 of those cases. In one its lowest site was 1.6 eV (20%) higher.", "In 15 random cases on flat metals, two more layers with a finer k-mesh and more vacuum changed barriers by a mean of 0.01 eV (2% of their mean size) and at most 0.03 eV, and adsorption energies by a mean of 0.04 eV (1% or less of their mean size) and at most 0.14 eV. In 1 case the larger cell gave no barrier. In one more the two cells' lowest sites were unlike structures, 2.8 eV apart.", "In 11 random cases on flat metals, a wider cell changed barriers by a mean of 0.01 eV (3% of their mean size) and at most 0.07 eV, and adsorption energies by a mean of 0.04 eV (1% of their mean size) and at most 0.11 eV. In one more the two cells' lowest sites were unlike structures, 1.1 eV apart."], "meanings": "An adsorption energy is from the clean slab and the free atom, and is negative where the atom binds. A barrier for hopping is the highest saddle on the lowest route that was found from the adatom's lowest site to a copy of it, less that site's energy. A structure counts as rearranged, and not as a site, if an atom of the slab has left its place, or if the adatom lies over 2 Å below where it would touch the slab from above (by covalent radii).", "energies_eV": {"barrier for hopping, in the easiest direction": {"r²SCAN+rVV10": 0.221, "PBEsol": 0.248, "RPBE": 0.121}, "adsorption energy": {"r²SCAN+rVV10": -4.864, "PBEsol": -4.831, "RPBE": -4.259}}, "agreement_between_methods": ["The barrier for hopping spans 0.127 eV among these 3 methods, or 65% of their mean size.", "The adsorption energy spans 0.605 eV among these 3 methods, or 13% of their mean size.", "They agree on the sign of each energy that more than one of them gives."], "rates_per_second": {"about": "At 25, 100, 250 and 400 °C, for crossing one copy of that saddle from the site that its barrier counts from, by transition-state theory with no tunnelling or recrossing. Every method takes r²SCAN+rVV10's prefactors, which treat the adatom alone, on a held slab, as a quantum harmonic oscillator. The prefactors haven't been checked against measurements, and an error of 0.1 eV in a barrier changes a rate 49-fold at 25 °C and 5.6-fold at 400 °C.", "hopping, in the easiest direction": {"prefactor": "5.2e12, 5.3e12, 5.3e12, 5.3e12 (from vibrations of 2.3, 3.7 and 7.2 THz at the site, and 1.3 and 8.8 THz across the saddle)", "note": "The barrier is under 3 kT from 250 °C in RPBE. The motion is then no longer by separate hops, and the rate is only a scale.", "r²SCAN+rVV10": "9.6e8, 5.4e9, 3.9e10, 1.2e11", "PBEsol": "3.4e8, 2.4e9, 2.2e10, 7.3e10", "RPBE": "4.7e10, 1.2e11, 3.6e11, 6.6e11", "fastest_over_slowest": "1.4e2, 52, 17, 8.9"}}, "routes_in_r²SCAN+rVV10": {"barrier for hopping, in the easiest direction": "Routes of this height span the whole plane. On the corrected potential one of them has 2 moves, of 1.7 and 1.7 Å, and advances by (3.3, 0.0) Å."}, "sites_and_saddles_in_r²SCAN+rVV10": {"lowest site": {"place": "a bridge", "nearest_neighbours_A": "2 Ta at 2.55", "height_over_the_clean_slab's_outermost_atom_A": 2.15, "most_displaced_atom_of_the_slab": "Ta, by 0.16 Å", "adatom's_Bader_charge_e": -0.74, "adatom's_Hirshfeld_moment_muB": 0.0, "change_in_the_work_function_eV": 0.01, "atoms_around_the_adatom_A": "Cl 0.00 0.00 0.00; Ta 1.55 0.00 -2.03; Ta -1.55 0.00 -2.03; Ta 0.00 1.64 -3.62; Ta 0.00 -1.64 -3.62; Ta 1.64 3.31 -2.17; Ta -1.64 3.31 -2.17; Ta -1.63 -3.31 -2.17; Ta 1.63 -3.31 -2.17"}, "saddle of the hop": {"energy_over_the_lowest_site_eV": 0.221, "place": "0.7 Å from the site atop an atom", "nearest_neighbours_A": "1 Ta at 2.36", "height_over_the_clean_slab's_outermost_atom_A": 2.45, "most_displaced_atom_of_the_slab": "Ta, by 0.17 Å", "adatom's_Bader_charge_e": -0.7, "adatom's_Hirshfeld_moment_muB": 0.0, "change_in_the_work_function_eV": 0.07, "adatom's_rough_share_of_the_motion_along_the_path": 0.98, "atoms_around_the_adatom_A": "Cl 0.00 0.00 0.00; Ta 0.62 0.00 -2.28; Ta -2.61 0.00 -2.42; Ta 0.66 3.30 -2.45; Ta 0.66 -3.30 -2.45; Ta -0.97 1.64 -3.89; Ta -0.97 -1.64 -3.89"}, "other site 1": {"energy_over_the_lowest_site_eV": 0.21, "place": "the site atop an atom", "nearest_neighbours_A": "1 Ta at 2.35", "height_over_the_clean_slab's_outermost_atom_A": 2.53, "most_displaced_atom_of_the_slab": "Ta, by 0.18 Å", "adatom's_Bader_charge_e": -0.69, "adatom's_Hirshfeld_moment_muB": 0.0, "change_in_the_work_function_eV": 0.08, "atoms_around_the_adatom_A": "Cl 0.00 0.00 0.00; Ta 0.01 -0.01 -2.35; Ta -3.28 -0.01 -2.53; Ta 0.01 3.29 -2.53; Ta 0.01 -3.31 -2.53; Ta 3.31 -0.01 -2.53"}}, "clean_surface": {"work_function_eV": {"r²SCAN+rVV10": 3.9, "PBEsol": 3.87, "RPBE": 3.62}, "top_layer's_d_band_centre_from_the_Fermi_level_eV": {"r²SCAN+rVV10": {"Ta": 0.92}}}, "free_atom": {"moment_muB": {"r²SCAN+rVV10": 1.0, "PBEsol": 1.0, "RPBE": 1.0}}, "run_times": ["r²SCAN+rVV10 relaxation of a bulk metal in the DFT code (1 atoms): 12 s on 8 vCPUs (AMD EPYC).", "r²SCAN+rVV10 relaxation of a clean slab (96 atoms): 1,426 s on 16 vCPUs (AMD EPYC).", "search for sites and paths on the learned potential PET-MAD-S v1.6.0 (97 atoms): 181 s on 8 vCPUs (AMD EPYC).", "r²SCAN+rVV10 single points that steer the search in the DFT code, 2 runs (97 atoms): 25 to 33 s each on one H100.", "search for sites and paths on the learned potential PET-MAD-S v1.6.0, corrected to the DFT points so far, 2 runs (97 atoms): 252 to 362 s each on 8 vCPUs (AMD EPYC, Intel Xeon).", "r²SCAN+rVV10 points that settle a minimum, and its search for lower states, in the DFT code, 2 runs (97 atoms): 79 to 81 s each on one H100.", "r²SCAN+rVV10 points that settle a saddle, and its search for lower states, in the DFT code (97 atoms): 84 s on one H100.", "r²SCAN+rVV10 single point of a clean slab, with the search for lower states, in the DFT code (96 atoms): 3,203 s on 16 vCPUs (AMD EPYC).", "r²SCAN+rVV10 states of a free atom in the DFT code (1 atoms): 175 s on 8 vCPUs (AMD EPYC).", "r²SCAN+rVV10 single points for the adatom's vibrations in the DFT code, 2 runs (97 atoms): 39 to 43 s each on one H100.", "PBEsol relaxation of a bulk metal in the DFT code (1 atoms): 8 s on 8 vCPUs (AMD EPYC).", "PBEsol relaxation of a clean slab, 2 runs (96 atoms): 50 to 502 s each on 16 vCPUs (AMD EPYC).", "PBEsol single point of a clean slab, with the search for lower states, in the DFT code (96 atoms): 601 s on 16 vCPUs (AMD EPYC).", "PBEsol states of a free atom in the DFT code (1 atoms): 29 s on 8 vCPUs (AMD EPYC).", "PBEsol points that settle a minimum, and its search for lower states, in the DFT code, 2 runs (97 atoms): 45 to 48 s each on one H100.", "PBEsol points that settle a saddle, and its search for lower states, in the DFT code (97 atoms): 49 s on one H100.", "RPBE relaxation of a bulk metal in the DFT code (1 atoms): 9 s on 8 vCPUs (AMD EPYC).", "RPBE relaxation of a clean slab, 2 runs (96 atoms): 108 to 612 s each on 16 vCPUs (AMD EPYC, Intel Xeon).", "RPBE single point of a clean slab, with the search for lower states, in the DFT code (96 atoms): 774 s on 16 vCPUs (Intel Xeon).", "RPBE states of a free atom in the DFT code (1 atoms): 31 s on 8 vCPUs (AMD EPYC).", "RPBE points that settle a minimum, and its search for lower states, in the DFT code, 2 runs (97 atoms): 42 to 64 s each on one H100.", "RPBE points that settle a saddle, and its search for lower states, in the DFT code (97 atoms): 65 s on one H100."]}